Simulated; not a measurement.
{"series": "on α-cristobalite SiO₂(101) with 4.9 single silanols per nm²: first YCp₃ binds at O–H and loses Cp as CpH; then H₂O replaces the grafted group's Cp with OH, releasing CpH (twice); and in this step MMe₃ binds at the grafted group's O–H and loses Me as CH₄", "what_changes": "the central atom M", "about": "These values are gathered from the members' own records, and the series may have further members that aren't given here. A pair of members is compared in the methods that have both. The methods disagree on it if two put it in opposite orders, each by more than any stated margin, and it's otherwise too close to tell if one is within that margin. Signs are counted likewise. A percentage is null where the mean size is within the margin. Agreement between methods doesn't show that they're right.", "quantities": [{"quantity": "the barrier from the lowest earlier minimum on the surface to the saddle, in eV", "methods_and_checks": ["Plane-wave PAW DFT on slabs in VASP 6.6.1, with no zero-point terms. A learned potential proposed the structures, r²SCAN+rVV10 converged them, and any other method is a single point on those. This sort of step missed our check against measurements. Against 4 measured apparent activation energies, of silanes with silica's OH and of water with Al–CH₃, with zero-point terms added, r²SCAN+rVV10 was off by 0.27 eV on average (31% of their mean size), and too low in 2. On the same structures the error was 0.26 eV (30%) in HSE06-D3(BJ), 0.28 eV (33%) in rev-vdW-DF2, 0.48 eV (56%) in RPBE. Of 5 differences over 0.3 eV between those cases, r²SCAN+rVV10 had the right sign in 3, and was off by 0.45 eV (55%) on average. One reference was measured in supercritical CO₂, and one is our slope through two measured rates. No barrier of a metal precursor, or on a nitride, was checked. As a rough test of energies, one molecule's ligand exchanges in r²SCAN+rVV10 released this share of a whole cycle's measured heat, which includes the film's condensation: 72% for Al₂O₃. These checks, and any counts of repeated searches, are from calculations in our DFT code, another code. On our DFT code's structures for 81 cases, VASP's barriers and energies differed from that code's by a mean 0.016 eV in r²SCAN+rVV10 (1.4% of their mean size), by 0.009 eV or less in HSE06-D3(BJ) and RPBE (under 1%), and by 0.031 eV in rev-vdW-DF2 (3%). In the 38 quickest of 64 cases that were repeated whole, r²SCAN+rVV10's values differed by a median 0.013 eV (1%). But three of those searches ended with another path or site, and had values up to fourfold, or 1.5 eV, apart. RPBE has no dispersion term, so can put a state that dispersion binds, as it does a large adsorbed molecule, far too high. The methods' agreement is therefore also counted without it. A value “on a cluster” is a hybrid's on the slab, corrected to the named method on a cluster that is cut from it, and so isn't independent of that hybrid's."], "members": [{"member": "Al (monomer)", "note": "Its own record lists a doubt. A ligand on its prepared surface had gained or lost an atom. In such a lowest product the bridging O usually keeps an H, and the graft can gain a further bond to the surface, which the value includes.", "r²SCAN+rVV10": 1.16, "HSE06-D3(BJ)": 1.2, "rev-vdW-DF2": 1.08, "RPBE": 0.97, "ωB97M-V on a cluster": 1.37}, {"member": "Ga", "note": "Its own record lists a doubt. A ligand on its prepared surface had gained or lost an atom. In such a lowest product the bridging O usually keeps an H, and the graft can gain a further bond to the surface, which the value includes.", "r²SCAN+rVV10": 1.38, "HSE06-D3(BJ)": 1.42, "rev-vdW-DF2": 1.28, "RPBE": 1.17, "ωB97M-V on a cluster": 1.59}, {"member": "In", "note": "Its own record lists a doubt. A ligand on its prepared surface had gained or lost an atom. In such a lowest product the bridging O usually keeps an H, and the graft can gain a further bond to the surface, which the value includes.", "r²SCAN+rVV10": 1.22, "HSE06-D3(BJ)": 1.26, "rev-vdW-DF2": 1.14, "RPBE": 1.12, "ωB97M-V on a cluster": 1.46}], "agreement": {"margin": 0.03, "all methods but RPBE and ωB97M-V on a cluster": {"on_each_member's_sign": {"agree": 3, "disagree": 0}, "on_each_pair's_order": {"agree": 3, "disagree": 0}}, "all methods": {"on_each_member's_sign": {"agree": 3, "disagree": 0}, "on_each_pair's_order": {"agree": 3, "disagree": 0}}, "HSE06-D3(BJ) against r²SCAN+rVV10": {"on_each_member's_sign": {"agree": 3, "disagree": 0}, "on_each_pair's_order": {"agree": 3, "disagree": 0}, "mean_difference": 0.04, "mean_absolute_difference_as_percent_of_the_mean_size": 3.2, "mean_absolute_difference_in_changes_between_members_as_percent_of_their_mean_size": 0.0}, "rev-vdW-DF2 against r²SCAN+rVV10": {"on_each_member's_sign": {"agree": 3, "disagree": 0}, "on_each_pair's_order": {"agree": 3, "disagree": 0}, "mean_difference": -0.0867, "mean_absolute_difference_as_percent_of_the_mean_size": 6.9, "mean_absolute_difference_in_changes_between_members_as_percent_of_their_mean_size": 9.1}, "RPBE against r²SCAN+rVV10": {"on_each_member's_sign": {"agree": 3, "disagree": 0}, "on_each_pair's_order": {"agree": 3, "disagree": 0}, "mean_difference": -0.167, "mean_absolute_difference_as_percent_of_the_mean_size": 13.3, "mean_absolute_difference_in_changes_between_members_as_percent_of_their_mean_size": 50.0}, "ωB97M-V on a cluster against r²SCAN+rVV10": {"on_each_member's_sign": {"agree": 3, "disagree": 0}, "on_each_pair's_order": {"agree": 3, "disagree": 0}, "mean_difference": 0.22, "mean_absolute_difference_as_percent_of_the_mean_size": 17.6, "mean_absolute_difference_in_changes_between_members_as_percent_of_their_mean_size": 13.6}}}, {"quantity": "the largest rise on the whole way from the reactants to the products, any desorption included, in eV", "methods_and_checks": ["Plane-wave PAW DFT on slabs in VASP 6.6.1, with no zero-point terms. A learned potential proposed the structures, r²SCAN+rVV10 converged them, and any other method is a single point on those. This sort of step missed our check against measurements. Against 4 measured apparent activation energies, of silanes with silica's OH and of water with Al–CH₃, with zero-point terms added, r²SCAN+rVV10 was off by 0.27 eV on average (31% of their mean size), and too low in 2. On the same structures the error was 0.26 eV (30%) in HSE06-D3(BJ), 0.28 eV (33%) in rev-vdW-DF2, 0.48 eV (56%) in RPBE. Of 5 differences over 0.3 eV between those cases, r²SCAN+rVV10 had the right sign in 3, and was off by 0.45 eV (55%) on average. One reference was measured in supercritical CO₂, and one is our slope through two measured rates. No barrier of a metal precursor, or on a nitride, was checked. As a rough test of energies, one molecule's ligand exchanges in r²SCAN+rVV10 released this share of a whole cycle's measured heat, which includes the film's condensation: 72% for Al₂O₃. These checks, and any counts of repeated searches, are from calculations in our DFT code, another code. On our DFT code's structures for 81 cases, VASP's barriers and energies differed from that code's by a mean 0.016 eV in r²SCAN+rVV10 (1.4% of their mean size), by 0.009 eV or less in HSE06-D3(BJ) and RPBE (under 1%), and by 0.031 eV in rev-vdW-DF2 (3%). In the 38 quickest of 64 cases that were repeated whole, r²SCAN+rVV10's values differed by a median 0.013 eV (1%). But three of those searches ended with another path or site, and had values up to fourfold, or 1.5 eV, apart. RPBE has no dispersion term, so can put a state that dispersion binds, as it does a large adsorbed molecule, far too high. The methods' agreement is therefore also counted without it. A value “on a cluster” is a hybrid's on the slab, corrected to the named method on a cluster that is cut from it, and so isn't independent of that hybrid's."], "members": [{"member": "Al (monomer)", "note": "Its own record lists a doubt. A ligand on its prepared surface had gained or lost an atom. In such a lowest product the bridging O usually keeps an H, and the graft can gain a further bond to the surface, which the value includes.", "r²SCAN+rVV10": 1.16, "HSE06-D3(BJ)": 1.2, "rev-vdW-DF2": 1.08, "RPBE": 0.97, "ωB97M-V on a cluster": 1.37}, {"member": "Ga", "note": "Its own record lists a doubt. A ligand on its prepared surface had gained or lost an atom. In such a lowest product the bridging O usually keeps an H, and the graft can gain a further bond to the surface, which the value includes.", "r²SCAN+rVV10": 1.38, "HSE06-D3(BJ)": 1.42, "rev-vdW-DF2": 1.28, "RPBE": 1.17, "ωB97M-V on a cluster": 1.59}, {"member": "In", "note": "Its own record lists a doubt. A ligand on its prepared surface had gained or lost an atom. In such a lowest product the bridging O usually keeps an H, and the graft can gain a further bond to the surface, which the value includes.", "r²SCAN+rVV10": 1.22, "HSE06-D3(BJ)": 1.26, "rev-vdW-DF2": 1.14, "RPBE": 1.12, "ωB97M-V on a cluster": 1.46}], "agreement": {"margin": 0.03, "all methods but RPBE and ωB97M-V on a cluster": {"on_each_member's_sign": {"agree": 3, "disagree": 0}, "on_each_pair's_order": {"agree": 3, "disagree": 0}}, "all methods": {"on_each_member's_sign": {"agree": 3, "disagree": 0}, "on_each_pair's_order": {"agree": 3, "disagree": 0}}, "HSE06-D3(BJ) against r²SCAN+rVV10": {"on_each_member's_sign": {"agree": 3, "disagree": 0}, "on_each_pair's_order": {"agree": 3, "disagree": 0}, "mean_difference": 0.04, "mean_absolute_difference_as_percent_of_the_mean_size": 3.2, "mean_absolute_difference_in_changes_between_members_as_percent_of_their_mean_size": 0.0}, "rev-vdW-DF2 against r²SCAN+rVV10": {"on_each_member's_sign": {"agree": 3, "disagree": 0}, "on_each_pair's_order": {"agree": 3, "disagree": 0}, "mean_difference": -0.0867, "mean_absolute_difference_as_percent_of_the_mean_size": 6.9, "mean_absolute_difference_in_changes_between_members_as_percent_of_their_mean_size": 9.1}, "RPBE against r²SCAN+rVV10": {"on_each_member's_sign": {"agree": 3, "disagree": 0}, "on_each_pair's_order": {"agree": 3, "disagree": 0}, "mean_difference": -0.167, "mean_absolute_difference_as_percent_of_the_mean_size": 13.3, "mean_absolute_difference_in_changes_between_members_as_percent_of_their_mean_size": 50.0}, "ωB97M-V on a cluster against r²SCAN+rVV10": {"on_each_member's_sign": {"agree": 3, "disagree": 0}, "on_each_pair's_order": {"agree": 3, "disagree": 0}, "mean_difference": 0.22, "mean_absolute_difference_as_percent_of_the_mean_size": 17.6, "mean_absolute_difference_in_changes_between_members_as_percent_of_their_mean_size": 13.6}}}, {"quantity": "the saddle's energy from the gas, in eV", "methods_and_checks": ["Plane-wave PAW DFT on slabs in VASP 6.6.1, with no zero-point terms. A learned potential proposed the structures, r²SCAN+rVV10 converged them, and any other method is a single point on those. This sort of step missed our check against measurements. Against 4 measured apparent activation energies, of silanes with silica's OH and of water with Al–CH₃, with zero-point terms added, r²SCAN+rVV10 was off by 0.27 eV on average (31% of their mean size), and too low in 2. On the same structures the error was 0.26 eV (30%) in HSE06-D3(BJ), 0.28 eV (33%) in rev-vdW-DF2, 0.48 eV (56%) in RPBE. Of 5 differences over 0.3 eV between those cases, r²SCAN+rVV10 had the right sign in 3, and was off by 0.45 eV (55%) on average. One reference was measured in supercritical CO₂, and one is our slope through two measured rates. No barrier of a metal precursor, or on a nitride, was checked. As a rough test of energies, one molecule's ligand exchanges in r²SCAN+rVV10 released this share of a whole cycle's measured heat, which includes the film's condensation: 72% for Al₂O₃. These checks, and any counts of repeated searches, are from calculations in our DFT code, another code. On our DFT code's structures for 81 cases, VASP's barriers and energies differed from that code's by a mean 0.016 eV in r²SCAN+rVV10 (1.4% of their mean size), by 0.009 eV or less in HSE06-D3(BJ) and RPBE (under 1%), and by 0.031 eV in rev-vdW-DF2 (3%). In the 38 quickest of 64 cases that were repeated whole, r²SCAN+rVV10's values differed by a median 0.013 eV (1%). But three of those searches ended with another path or site, and had values up to fourfold, or 1.5 eV, apart. RPBE has no dispersion term, so can put a state that dispersion binds, as it does a large adsorbed molecule, far too high. The methods' agreement is therefore also counted without it. A value “on a cluster” is a hybrid's on the slab, corrected to the named method on a cluster that is cut from it, and so isn't independent of that hybrid's."], "members": [{"member": "Al (monomer)", "note": "Its own record lists a doubt. A ligand on its prepared surface had gained or lost an atom. In such a lowest product the bridging O usually keeps an H, and the graft can gain a further bond to the surface, which the value includes.", "r²SCAN+rVV10": -0.95, "HSE06-D3(BJ)": -0.83, "rev-vdW-DF2": -0.75, "RPBE": -0.06, "ωB97M-V on a cluster": -0.73}, {"member": "Ga", "note": "Its own record lists a doubt. A ligand on its prepared surface had gained or lost an atom. In such a lowest product the bridging O usually keeps an H, and the graft can gain a further bond to the surface, which the value includes.", "r²SCAN+rVV10": -0.09, "HSE06-D3(BJ)": 0.02, "rev-vdW-DF2": 0.07, "RPBE": 0.78, "ωB97M-V on a cluster": 0.13}, {"member": "In", "note": "Its own record lists a doubt. A ligand on its prepared surface had gained or lost an atom. In such a lowest product the bridging O usually keeps an H, and the graft can gain a further bond to the surface, which the value includes.", "r²SCAN+rVV10": -0.11, "HSE06-D3(BJ)": 0.06, "rev-vdW-DF2": 0.06, "RPBE": 1.03, "ωB97M-V on a cluster": 0.15}], "agreement": {"margin": 0.03, "all methods but RPBE and ωB97M-V on a cluster": {"on_each_member's_sign": {"agree": 1, "disagree": 2}, "on_each_pair's_order": {"agree": 2, "disagree": 0, "too_close_to_tell": 1}}, "all methods": {"on_each_member's_sign": {"agree": 1, "disagree": 2}, "on_each_pair's_order": {"agree": 2, "disagree": 0, "too_close_to_tell": 1}}, "HSE06-D3(BJ) against r²SCAN+rVV10": {"on_each_member's_sign": {"agree": 1, "disagree": 1, "too_close_to_tell": 1}, "on_each_pair's_order": {"agree": 2, "disagree": 0, "too_close_to_tell": 1}, "mean_difference": 0.133, "mean_absolute_difference_as_percent_of_the_mean_size": 34.8, "mean_absolute_difference_in_changes_between_members_as_percent_of_their_mean_size": 7.0}, "rev-vdW-DF2 against r²SCAN+rVV10": {"on_each_member's_sign": {"agree": 1, "disagree": 2}, "on_each_pair's_order": {"agree": 2, "disagree": 0, "too_close_to_tell": 1}, "mean_difference": 0.177, "mean_absolute_difference_as_percent_of_the_mean_size": 46.1, "mean_absolute_difference_in_changes_between_members_as_percent_of_their_mean_size": 4.7}, "RPBE against r²SCAN+rVV10": {"on_each_member's_sign": {"agree": 1, "disagree": 2}, "on_each_pair's_order": {"agree": 2, "disagree": 0, "too_close_to_tell": 1}, "mean_difference": 0.967, "mean_absolute_difference_as_percent_of_the_mean_size": 252.2, "mean_absolute_difference_in_changes_between_members_as_percent_of_their_mean_size": 31.4}, "ωB97M-V on a cluster against r²SCAN+rVV10": {"on_each_member's_sign": {"agree": 1, "disagree": 2}, "on_each_pair's_order": {"agree": 2, "disagree": 0, "too_close_to_tell": 1}, "mean_difference": 0.233, "mean_absolute_difference_as_percent_of_the_mean_size": 60.9, "mean_absolute_difference_in_changes_between_members_as_percent_of_their_mean_size": 4.7}}}, {"quantity": "the adsorption energy, in eV", "methods_and_checks": ["Plane-wave PAW DFT on slabs in VASP 6.6.1, with no zero-point terms. A learned potential proposed the structures, r²SCAN+rVV10 converged them, and any other method is a single point on those. This sort of step missed our check against measurements. Against 4 measured apparent activation energies, of silanes with silica's OH and of water with Al–CH₃, with zero-point terms added, r²SCAN+rVV10 was off by 0.27 eV on average (31% of their mean size), and too low in 2. On the same structures the error was 0.26 eV (30%) in HSE06-D3(BJ), 0.28 eV (33%) in rev-vdW-DF2, 0.48 eV (56%) in RPBE. Of 5 differences over 0.3 eV between those cases, r²SCAN+rVV10 had the right sign in 3, and was off by 0.45 eV (55%) on average. One reference was measured in supercritical CO₂, and one is our slope through two measured rates. No barrier of a metal precursor, or on a nitride, was checked. As a rough test of energies, one molecule's ligand exchanges in r²SCAN+rVV10 released this share of a whole cycle's measured heat, which includes the film's condensation: 72% for Al₂O₃. These checks, and any counts of repeated searches, are from calculations in our DFT code, another code. On our DFT code's structures for 81 cases, VASP's barriers and energies differed from that code's by a mean 0.016 eV in r²SCAN+rVV10 (1.4% of their mean size), by 0.009 eV or less in HSE06-D3(BJ) and RPBE (under 1%), and by 0.031 eV in rev-vdW-DF2 (3%). In the 38 quickest of 64 cases that were repeated whole, r²SCAN+rVV10's values differed by a median 0.013 eV (1%). But three of those searches ended with another path or site, and had values up to fourfold, or 1.5 eV, apart. RPBE has no dispersion term, so can put a state that dispersion binds, as it does a large adsorbed molecule, far too high. The methods' agreement is therefore also counted without it. A value “on a cluster” is a hybrid's on the slab, corrected to the named method on a cluster that is cut from it, and so isn't independent of that hybrid's."], "members": [{"member": "Al (monomer)", "note": "Its own record lists a doubt. A ligand on its prepared surface had gained or lost an atom. In such a lowest product the bridging O usually keeps an H, and the graft can gain a further bond to the surface, which the value includes.", "r²SCAN+rVV10": -2.12, "HSE06-D3(BJ)": -2.03, "rev-vdW-DF2": -1.83, "RPBE": -1.03, "ωB97M-V on a cluster": -2.1}, {"member": "Ga", "note": "Its own record lists a doubt. A ligand on its prepared surface had gained or lost an atom. In such a lowest product the bridging O usually keeps an H, and the graft can gain a further bond to the surface, which the value includes.", "r²SCAN+rVV10": -1.48, "HSE06-D3(BJ)": -1.39, "rev-vdW-DF2": -1.21, "RPBE": -0.39, "ωB97M-V on a cluster": -1.46}, {"member": "In", "note": "Its own record lists a doubt. A ligand on its prepared surface had gained or lost an atom. In such a lowest product the bridging O usually keeps an H, and the graft can gain a further bond to the surface, which the value includes.", "r²SCAN+rVV10": -1.33, "HSE06-D3(BJ)": -1.21, "rev-vdW-DF2": -1.08, "RPBE": -0.09, "ωB97M-V on a cluster": -1.31}], "agreement": {"margin": 0.03, "all methods but RPBE and ωB97M-V on a cluster": {"on_each_member's_sign": {"agree": 3, "disagree": 0}, "on_each_pair's_order": {"agree": 3, "disagree": 0}}, "all methods": {"on_each_member's_sign": {"agree": 3, "disagree": 0}, "on_each_pair's_order": {"agree": 3, "disagree": 0}}, "HSE06-D3(BJ) against r²SCAN+rVV10": {"on_each_member's_sign": {"agree": 3, "disagree": 0}, "on_each_pair's_order": {"agree": 3, "disagree": 0}, "mean_difference": 0.1, "mean_absolute_difference_as_percent_of_the_mean_size": 6.1, "mean_absolute_difference_in_changes_between_members_as_percent_of_their_mean_size": 3.8}, "rev-vdW-DF2 against r²SCAN+rVV10": {"on_each_member's_sign": {"agree": 3, "disagree": 0}, "on_each_pair's_order": {"agree": 3, "disagree": 0}, "mean_difference": 0.27, "mean_absolute_difference_as_percent_of_the_mean_size": 16.4, "mean_absolute_difference_in_changes_between_members_as_percent_of_their_mean_size": 5.1}, "RPBE against r²SCAN+rVV10": {"on_each_member's_sign": {"agree": 3, "disagree": 0}, "on_each_pair's_order": {"agree": 3, "disagree": 0}, "mean_difference": 1.14, "mean_absolute_difference_as_percent_of_the_mean_size": 69.4, "mean_absolute_difference_in_changes_between_members_as_percent_of_their_mean_size": 19.0}, "ωB97M-V on a cluster against r²SCAN+rVV10": {"on_each_member's_sign": {"agree": 3, "disagree": 0}, "on_each_pair's_order": {"agree": 3, "disagree": 0}, "mean_difference": 0.02, "mean_absolute_difference_as_percent_of_the_mean_size": 1.2, "mean_absolute_difference_in_changes_between_members_as_percent_of_their_mean_size": 0.0}}}, {"quantity": "the reaction energy, in eV", "methods_and_checks": ["Plane-wave PAW DFT on slabs in VASP 6.6.1, with no zero-point terms. A learned potential proposed the structures, r²SCAN+rVV10 converged them, and any other method is a single point on those. This sort of step missed our check against measurements. Against 4 measured apparent activation energies, of silanes with silica's OH and of water with Al–CH₃, with zero-point terms added, r²SCAN+rVV10 was off by 0.27 eV on average (31% of their mean size), and too low in 2. On the same structures the error was 0.26 eV (30%) in HSE06-D3(BJ), 0.28 eV (33%) in rev-vdW-DF2, 0.48 eV (56%) in RPBE. Of 5 differences over 0.3 eV between those cases, r²SCAN+rVV10 had the right sign in 3, and was off by 0.45 eV (55%) on average. One reference was measured in supercritical CO₂, and one is our slope through two measured rates. No barrier of a metal precursor, or on a nitride, was checked. As a rough test of energies, one molecule's ligand exchanges in r²SCAN+rVV10 released this share of a whole cycle's measured heat, which includes the film's condensation: 72% for Al₂O₃. These checks, and any counts of repeated searches, are from calculations in our DFT code, another code. On our DFT code's structures for 81 cases, VASP's barriers and energies differed from that code's by a mean 0.016 eV in r²SCAN+rVV10 (1.4% of their mean size), by 0.009 eV or less in HSE06-D3(BJ) and RPBE (under 1%), and by 0.031 eV in rev-vdW-DF2 (3%). In the 38 quickest of 64 cases that were repeated whole, r²SCAN+rVV10's values differed by a median 0.013 eV (1%). But three of those searches ended with another path or site, and had values up to fourfold, or 1.5 eV, apart. RPBE has no dispersion term, so can put a state that dispersion binds, as it does a large adsorbed molecule, far too high. The methods' agreement is therefore also counted without it. A value “on a cluster” is a hybrid's on the slab, corrected to the named method on a cluster that is cut from it, and so isn't independent of that hybrid's."], "members": [{"member": "Al (monomer)", "note": "Its own record lists a doubt. A ligand on its prepared surface had gained or lost an atom. In such a lowest product the bridging O usually keeps an H, and the graft can gain a further bond to the surface, which the value includes.", "r²SCAN+rVV10": -3.7, "HSE06-D3(BJ)": -3.61, "rev-vdW-DF2": -3.44, "RPBE": -2.95}, {"member": "Ga", "note": "Its own record lists a doubt. A ligand on its prepared surface had gained or lost an atom. In such a lowest product the bridging O usually keeps an H, and the graft can gain a further bond to the surface, which the value includes.", "r²SCAN+rVV10": -2.66, "HSE06-D3(BJ)": -2.58, "rev-vdW-DF2": -2.45, "RPBE": -1.95}, {"member": "In", "note": "Its own record lists a doubt. A ligand on its prepared surface had gained or lost an atom. In such a lowest product the bridging O usually keeps an H, and the graft can gain a further bond to the surface, which the value includes.", "r²SCAN+rVV10": -2.66, "HSE06-D3(BJ)": -2.56, "rev-vdW-DF2": -2.47, "RPBE": -1.92}], "agreement": {"margin": 0.03, "all methods but RPBE": {"on_each_member's_sign": {"agree": 3, "disagree": 0}, "on_each_pair's_order": {"agree": 2, "disagree": 0, "too_close_to_tell": 1}}, "all methods": {"on_each_member's_sign": {"agree": 3, "disagree": 0}, "on_each_pair's_order": {"agree": 2, "disagree": 0, "too_close_to_tell": 1}}, "HSE06-D3(BJ) against r²SCAN+rVV10": {"on_each_member's_sign": {"agree": 3, "disagree": 0}, "on_each_pair's_order": {"agree": 2, "disagree": 0, "too_close_to_tell": 1}, "mean_difference": 0.09, "mean_absolute_difference_as_percent_of_the_mean_size": 3.0, "mean_absolute_difference_in_changes_between_members_as_percent_of_their_mean_size": 1.9}, "rev-vdW-DF2 against r²SCAN+rVV10": {"on_each_member's_sign": {"agree": 3, "disagree": 0}, "on_each_pair's_order": {"agree": 2, "disagree": 0, "too_close_to_tell": 1}, "mean_difference": 0.22, "mean_absolute_difference_as_percent_of_the_mean_size": 7.3, "mean_absolute_difference_in_changes_between_members_as_percent_of_their_mean_size": 6.7}, "RPBE against r²SCAN+rVV10": {"on_each_member's_sign": {"agree": 3, "disagree": 0}, "on_each_pair's_order": {"agree": 2, "disagree": 0, "too_close_to_tell": 1}, "mean_difference": 0.733, "mean_absolute_difference_as_percent_of_the_mean_size": 24.4, "mean_absolute_difference_in_changes_between_members_as_percent_of_their_mean_size": 3.8}}}]}